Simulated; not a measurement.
{"formula": "PdZn2", "space_group": "Cmm2", "property": "plasma frequency and Fermi velocity", "method": {"name": "r²SCAN", "program": "The DFT code and BoltzTraP2 26.3.1", "known_error": "In our tests on 28 metals, its plasma frequencies missed the measured ones by 13% in the median and were mostly too high, most of all in the magnets Fe and FeSn, at 1.7 and 2.6 times the measured."}, "notes": ["BoltzTraP2 interpolated the bands from 5480 irreducible k-points. The sums over the Fermi surface are at 300 K, without spin–orbit coupling. The plasma frequency is Drude's, unscreened. All electrons are taken to have one mean free path λ, which isn't calculated. Correlations that make electrons heavier are left out."], "caution": "The crystal's structure or ground state is in some doubt; see the notes after the results.", "structure": {"cell": {"a": 7.334, "b": 7.509, "c": 12.183}, "sites": [["Pd", "2a", 0, 0, 0], ["Pd", "2a", 0, 0, 0.3301], ["Pd", "4d", 0.2802, 0, 0.5051], ["Pd", "4e", 0, 0.2746, 0.8324], ["Pd", "4e", 0, 0.2869, 0.1596], ["Zn", "2a", 0, 0, 0.6615], ["Zn", "2b", 0, 0.5, 0.3318], ["Zn", "2b", 0, 0.5, 0.6693], ["Zn", "2b", 0, 0.5, 0.9952], ["Zn", "4c", 0.25, 0.25, 0.3313], ["Zn", "4c", 0.25, 0.25, 0.6647], ["Zn", "4c", 0.25, 0.25, 0.9976], ["Zn", "4d", 0.2178, 0, 0.168], ["Zn", "4d", 0.2235, 0, 0.8307], ["Zn", "4e", 0, 0.2231, 0.4924]], "relaxed_in": "r²SCAN", "starting_structure": "a calculated one from the Materials Project"}, "values": {"plasma_frequency_eV": 3.58, "rms_fermi_velocity_1e5_m_per_s": 6.16, "resistivity_times_mean_free_path_1e-16_ohm_m2": 25.8, "lowest_plasma_frequency_eV": 2.81, "highest_plasma_frequency_eV": 4.18, "resistivity_times_mean_free_path_along_best_axis_1e-16_ohm_m2": 19.9, "resistivity_times_mean_free_path_along_worst_axis_1e-16_ohm_m2": 37.4}, "ground_state": {"method": "r²SCAN", "program": "dft", "energy_above_hull_meV_per_atom": 4, "magnetic_order": "none"}, "notes_on_the_results": {"notes": ["The plasma frequency is 4.18 eV along a, 3.62 along b and 2.81 along c, with a root mean square of 3.58. On their own k-mesh, these sums have 0.18 states per eV and atom at the Fermi level.", "The resistivity times λ is 19.9 × 10⁻¹⁶ Ω m² along a, 25.6 along b and 37.4 along c, with a harmonic mean of 25.8.", "The remaining notes are on the crystal's structure and ground state.", "Learned potentials relaxed some other structures of this formula and put them higher, and DFT didn't calculate them, so one may still be lower."]}, "run_times": {"this_property": ["r²SCAN single point with band energies, 19 runs (24 atoms, 128 k-points): from 33 s (bands at 60 k-points) to 13 min (bands at 783 k-points) on 16 vCPUs, summing to 99 min.", "BoltzTraP2, band interpolation and Boltzmann transport, 5 runs (24 atoms, 7 bands): from 6 s (60 irreducible k-points) to 39 s (2,008 irreducible k-points) on 4 vCPUs (AMD EPYC), summing to 72 s.", "BoltzTraP2, band interpolation and Boltzmann transport (24 atoms, 7 bands, 5,480 irreducible k-points): 87 s on 32 vCPUs (Intel Xeon).", "Together these used 27 vCPU-hours."]}}